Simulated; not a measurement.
{"formula": "Ag2WO4", "space_group": "Pnnm", "property": "the phonon spectrum, its stability, and the vibrational entropy and zero-point energy", "method": {"name": "harmonic phonons, starting from the crystal as relaxed in r²SCAN", "program": "dft", "settings": {"functional": "r2SCAN"}, "run_in": "r²SCAN", "as_run": ["Harmonic phonons with r²SCAN, by frozen waves at 8 distinct wavevectors, interpolated by phonopy from a superlattice that is at least 12 Å across. The LO–TO splitting is from Born charges and ε∞ found by perturbation theory with r²SCAN."], "by_quantity": ["highest phonon at Γ without LO–TO splitting: r²SCAN, harmonic"], "in_general": "Force constants come from frozen waves, after relaxing the crystal again if the functional is another, and the LO–TO splitting from Born charges. Anharmonicity is left out, so a structure that heat keeps stable can have imaginary modes. Soft modes depend strongly on the cell, and therefore on the functional. Nine in ten simple crystals' entropies lie within 6% of measured ones (76 tests; CRC Handbook; Robie and Hemingway, 1995). The DFT code gives the forces and Born charges. Our own scripts find the force constants and frequencies at the calculated wavevectors. phonopy interpolates between them, and the scripts sum over its modes."}, "notes": ["Harmonic phonons with r²SCAN, by frozen waves at 8 distinct wavevectors, interpolated by phonopy from a superlattice that is at least 12 Å across. The LO–TO splitting is from Born charges and ε∞ found by perturbation theory with r²SCAN.", "Dispersion: the lowest and highest modes' frequencies in cm⁻¹ along three lines from Γ, in the reciprocal axes of the conventional cell, up to the wave that doubles the primitive cell. A point with * is interpolated. At ζ = 0 the modes have the field of a long wave along that line."], "caution": "Some of these results are doubtful; see the notes after them.", "values": {"has_no_imaginary_phonon_by_r²SCAN": false, "lowest_optical_phonon_at_Γ_(negative_if_imaginary)_by_r²SCAN_in_cm⁻¹": -23, "highest_phonon_at_Γ_without_the_LO_shift_by_r²SCAN_in_cm⁻¹": 890, "lowest_phonon_among_the_waves_that_double_the_cell_(negative_if_imaginary)_by_r²SCAN_in_cm⁻¹": -17, "most_imaginary_phonon_(negative_or_0_if_there_is_none)_by_r²SCAN_in_cm⁻¹": -23, "top_of_the_phonon_spectrum_by_r²SCAN_in_cm⁻¹": 896, "mean_phonon_frequency_by_r²SCAN_in_cm⁻¹": null, "ratio_of_the_lowest_phonon_gap's_upper_edge_to_its_lower_(1_if_there_is_no_gap)_by_r²SCAN": null, "zero-point_energy_by_r²SCAN_in_meV_per_atom": null, "vibrational_entropy_at_298_K_by_r²SCAN_in_J/(K·mol_of_atoms)": null, "harmonic_heat_capacity_at_298_K_by_r²SCAN_in_J/(K·mol_of_atoms)": null}, "structure": {"cell": {"a": 6.169, "b": 10.136, "c": 12.125}, "sites": [["Ag", "2a", 0, 0, 0], ["Ag", "2c", 0, 0.5, 0], ["Ag", "4e", 0, 0, 0.2818], ["Ag", "8h", 0.0117, 0.2456, 0.1491], ["W", "4f", 0, 0.5, 0.3558], ["W", "4g", 0.4858, 0.7262, 0], ["O", "4g", 0.2961, 0.3896, 0], ["O", "4g", 0.3391, 0.916, 0], ["O", "8h", 0.1655, 0.6535, 0.3896], ["O", "8h", 0.1823, 0.1748, 0.3867], ["O", "8h", 0.1857, 0.4228, 0.2637]], "relaxed_in": "r²SCAN", "starting_structure": "a calculated one from the Materials Project"}, "notes_on_the_results": {"notes": ["Stability: there are imaginary modes at 7 of the 8 wavevectors that were calculated. The lowest mode is 23i cm⁻¹ at Γ. It has 51% of its kinetic energy on Ag, 28% on O and 21% on W. O moves furthest. So the crystal would distort at 0 K, unless zero-point motion prevents it. Heat can make such a structure stable, which harmonic phonons can't show.", "At Γ the optical modes are at 23i, 14, 16, 26, 30, 33, 37, 38, 39, 40, 45, 45, 46, 46, 49, 50, 51, 52, 52, 52, 53, 55, 56, 57, 58, 59, 60, 61, 64, 65, 66, 67, 69, 71, 74, 78, 79, 80, 80, 84, 85, 85, 88, 100, 105, 109, 110, 111, 113, 116, 116, 116, 119, 121, 125 (×2), 127, 128, 138, 153, 155, 161, 163, 164, 164, 165, 167, 173, 176, 185, 186, 189, 193, 194, 196, 208, 209, 209, 209, 210, 214, 215, 216, 231, 232, 234, 238, 250, 266, 268, 268, 287, 293, 293, 297, 298, 308, 322, 325, 329, 335, 338, 340, 341, 345, 345, 346, 349, 355, 357, 361, 364, 364, 381, 381, 383, 388, 389, 393, 393, 400, 402, 411, 429, 434, 437, 439, 473, 476, 476, 477, 505, 507, 550, 552, 556, 571, 590, 593, 632, 639, 663, 663, 672, 698, 743, 748, 750, 777, 778, 779, 783, 790, 793, 805, 807, 809, 863, 866, 868, 876, 887, 887, 888 and 890 cm⁻¹. That is without the field of a longitudinal wave, with which the highest is 895 cm⁻¹. The whole spectrum's top is 896 cm⁻¹.", "On the zone's boundary, where a wave doubles the cell, the lowest mode at each point is 17i cm⁻¹ at q = (0, 0, 1/2), 14i cm⁻¹ at q = (0, 1/2, 0), 14i cm⁻¹ at q = (1/2, 1/2, 0), 11i cm⁻¹ at q = (1/2, 0, 1/2), 11i cm⁻¹ at q = (1/2, 0, 0), 10i cm⁻¹ at q = (1/2, 1/2, 1/2) and 16 cm⁻¹ at q = (0, 1/2, 1/2). Here q is in the reciprocal axes of the conventional cell.", "The following don't count as values, since they need every mode to be real. With every imaginary mode, which is 1.1% of all, taken as a real one of the same size, the sums over the zone give a mean frequency of 301 cm⁻¹, a zero-point energy of 56.0 meV per atom, and at 298 K an entropy of 29.6 and a heat capacity of 20.0 J/(K·mol of atoms). The lowest gap in the spectrum runs from 239 to 250 cm⁻¹.", "Along (ζ, 0, 0), ζ = 0: 23i, 0 (×3), 14, 16, 26, 30, 33, 38, 39, 40, 41, 45, 46, 46, 46, …, 876, 887, 888, 890, 890; ζ = 1/4*: 18i, 6, 9, 19, 22, 24, 25, 31, 36, 39, 39, 44, 45, 46, 46, …, 876, 880, 883, 891, 893; ζ = 1/2: 11i (×2), 17 (×2), 29 (×2), 32 (×2), 40 (×2), 43 (×2), 43 (×2), 50 (×2), 50 (×2), 51 (×2), 54 (×2), 56 (×2), 59 (×2), 63 (×2), 64 (×2), …, 844 (×2), 869 (×2), 874 (×2), 877 (×2), 891 (×2).", "Along (0, ζ, 0), ζ = 0: 23i, 0 (×3), 14, 21, 26, 30, 33, 37, 38, 39, 40, 45 (×2), 46, 46, 50, …, 876, 887, 887, 890, 895; ζ = 1/4*: 21i, 3, 10, 12, 22, 27, 28, 30, 33, 35, 37, 40, 41, 42, 42, …, 874, 883, 888, 893, 896; ζ = 1/2: 14i (×2), 18 (×2), 22 (×2), 32 (×2), 33 (×2), 38 (×2), 41 (×4), 48 (×2), 49 (×2), 50 (×2), 52 (×2), 57 (×2), 58 (×2), 64 (×2), 66 (×2), …, 809 (×2), 865 (×2), 870 (×2), 884 (×2), 896 (×2).", "Along (0, 0, ζ), ζ = 0: 23i, 0 (×3), 14, 16, 26, 30, 33, 37, 39, 40 (×2), 45 (×2), 46, 46, 49, 50, …, 876, 887, 887, 888, 890; ζ = 1/4*: 21i, 8i, 9, 11, 18, 20, 27, 27, 35, 36, 39, 39, 40, 44, 45, …, 876, 887, 887, 888, 890; ζ = 1/2: 17i (×2), 15 (×2), 21 (×2), 31 (×2), 34 (×2), 37 (×2), 40 (×2), 46 (×4), 48 (×2), 53 (×2), 54 (×2), 57 (×2), 58 (×2), 63 (×2), 63 (×2), …, 806 (×2), 867 (×2), 875 (×2), 887 (×2), 889 (×2)."], "on_the_method": {"caveats": ["Stability: there are imaginary modes at 7 of the 8 wavevectors that were calculated.", "The following don't count as values, since they need every mode to be real. With every imaginary mode, which is 1.1% of all, taken as a real one of the same size, the sums over the zone give a mean frequency of 301 cm⁻¹, a zero-point energy of 56.0 meV per atom, and at 298 K an entropy of 29.6 and a heat capacity of 20.0 J/(K·mol of atoms)."]}}, "run_times": {"this_calculation": ["r²SCAN single point, 211 runs: from 33 s (56 atoms, 32 k-points) to 8.8 min (112 atoms, 16 k-points) on 16 vCPUs, summing to 6.5 h.", "r²SCAN DFPT permittivity and Born charges with their ground state (56 atoms, 24 k-points, further k-points of its own for the field's response): 3.1 min on 16 vCPUs (AMD EPYC).", "phonopy, phonon spectrum and thermal properties from given force constants (56 atoms): 20 s on 4 vCPUs (AMD EPYC).", "phonopy, phonon dispersion from given force constants (56 atoms): 4 s on 4 vCPUs (AMD EPYC).", "Together these used 105 vCPU-hours."]}}